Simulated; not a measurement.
{"formula": "ScNi2Rh", "space_group": "P4/mmm", "property": "plasma frequency and Fermi velocity", "method": {"name": "r²SCAN", "program": "The DFT code and BoltzTraP2 26.3.1", "known_error": "In our tests on 28 metals, its plasma frequencies missed the measured ones by 13% in the median and were mostly too high, most of all in the magnets Fe and FeSn, at 1.7 and 2.6 times the measured."}, "notes": ["BoltzTraP2 interpolated the bands from 336 irreducible k-points. The sums over the Fermi surface are at 300 K, without spin–orbit coupling. The plasma frequency is Drude's, unscreened. All electrons are taken to have one mean free path λ, which isn't calculated. Correlations that make electrons heavier are left out.", "These are the figures of the magnetic order that is given, and can change much with that order.", "The remaining notes are on the crystal's structure and ground state.", "r²SCAN can give a metal moments that are too large, or that the real one lacks, and can choose the wrong order."], "values": {"plasma_frequency_eV": 4.65, "rms_fermi_velocity_1e5_m_per_s": 3.94, "resistivity_times_mean_free_path_1e-16_ohm_m2": 9.84, "lowest_plasma_frequency_eV": 4.59, "highest_plasma_frequency_eV": 4.78, "resistivity_times_mean_free_path_along_best_axis_1e-16_ohm_m2": 9.39, "resistivity_times_mean_free_path_along_worst_axis_1e-16_ohm_m2": 10.1, "spin_polarisation_of_current_percent": -9}, "structure": {"cell": {"a": 3.722, "c": 3.844}, "sites": [["Sc", "1a", 0, 0, 0], ["Ni", "2e", 0, 0.5, 0.5], ["Rh", "1c", 0.5, 0.5, 0]], "relaxed_in": "r²SCAN", "starting_structure": "a calculated one from the Alexandria database"}, "ground_state": {"method": "r²SCAN", "program": "dft", "energy_above_hull_meV_per_atom": 60, "magnetic_order": "ferromagnetic"}, "notes_on_the_results": {"notes": ["The plasma frequency is 4.59 eV in the ab plane and 4.78 along c, with a root mean square of 4.65.", "The resistivity times λ is 10.1 × 10⁻¹⁶ Ω m² in the ab plane and 9.39 along c, with a harmonic mean of 9.84.", "The mean plasma frequency is 3.14 eV for the majority spin and 3.44 eV for the minority spin, which add in squares. In these sums the two spins have 0.23 and 0.48 states per eV and atom, with root-mean-square velocities of 4.65 and 3.54 × 10⁵ m/s. With one relaxation time, the current's spin polarisation is 9%, in favour of the minority spin."]}, "run_times": {"this_property": ["r²SCAN single point with band energies (4 atoms, 3,888 k-points, bands at 135 k-points, spin-polarised): 30 s on 4 vCPUs (AMD EPYC).", "r²SCAN single point with band energies, 2 runs (4 atoms, 3,888 k-points, spin-polarised): 13 s (bands at 336 k-points) and 16 s (bands at 320 k-points) on 16 vCPUs (AMD EPYC).", "BoltzTraP2, band interpolation and Boltzmann transport, 2 runs (4 atoms, 10 bands): 11 s (135 irreducible k-points) and 12 s (336 irreducible k-points) on 4 vCPUs (AMD EPYC).", "Together these used 11 vCPU-minutes."]}}